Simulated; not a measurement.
{"formula": "Rb2Ag2NpSe4", "space_group": "C2/m", "property": "Bader charges", "method": {"name": "r²SCAN+rVV10, with Bader's analysis of the density", "program": "our DFT code", "known_error": "In our tests on over 100 crystals, our DFT code's and VASP's mean charges of an element differed by 0.01 e in the median, and by about 0.3 e at most, in perchlorates, where our DFT code's match a calculation with all the electrons."}, "notes": ["Sites are numbered by element in the order of the structure's list, and are given only where an element's atoms differ by 0.05 e or more.", "A Bader charge is not an oxidation state: in a salt it's usually smaller, and in an alloy it also counts how the atoms share the space.", "Our own script averages the atoms' charges, and gives any maximum of the density on a bond between two like atoms of a non-metal or metalloid to those atoms.", "The values leave out spin–orbit coupling.", "The remaining notes are on the crystal's structure and ground state.", "A partly filled 5f shell has several states in r²SCAN, and a calculation can end in one that is up to 0.1 eV per atom above the lowest, with another gap and another ranking of the magnetic orders.", "The ground state's moments on neptunium are the spins alone, without the orbital moments that spin–orbit coupling brings. The real moments on neptunium, and their order, may be quite different, or they may vanish.", "r²SCAN puts the filled 5f levels of neptunium too high and the empty ones too low, so the real gap may be much wider than r²SCAN's.", "r²SCAN+rVV10 can choose the wrong magnetic order, or give one to a crystal that really has none."], "structure": {"cell": {"a": 15.424, "b": 4.244, "c": 8.103, "beta": 109.83}, "sites": [["Rb", "4i", 0.1344, 0, 0.5702], ["Ag", "4i", 0.3176, 0, 0.0171], ["Np", "2a", 0, 0, 0], ["Se", "4i", 0.1919, 0, 0.192], ["Se", "4i", 0.4888, 0, 0.2341]], "relaxed_in": "r²SCAN+rVV10", "starting_structure": "a calculated one from the Alexandria database"}, "values": {"mean_charges_e": {"Rb": 0.8, "Ag": 0.22, "Np": 1.89, "Se": -0.98}, "charges_of_unlike_sites_e": {"Se1": -0.9, "Se2": -1.06}, "mean_basin_volumes_Å3": {"Rb": 27.7, "Ag": 20.1, "Np": 20.4, "Se": 33.4}}, "ground_state": {"method": "r²SCAN+rVV10", "program": "our DFT code", "energy_above_hull_meV_per_atom": 0, "magnetic_order": "antiferromagnetic"}, "run_times": {"this_property": ["Our DFT code, r²SCAN+rVV10 single point with Bader charges (18 atoms, 80 k-points, spin-polarised): 11 min on 16 vCPUs (Intel Xeon)."]}}